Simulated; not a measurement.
{"formula": "IrPd3Al4", "space_group": "R3", "property": "Bader charges", "method": {"name": "r²SCAN, with Bader's analysis of the density", "program": "our DFT code", "known_error": "In our tests on over 100 crystals, our DFT code's and VASP's mean charges of an element differed by 0.01 e in the median, and by about 0.3 e at most, in perchlorates, where our DFT code's match a calculation with all the electrons."}, "notes": ["Sites are numbered by element in the order of the structure's list, and are given only where an element's atoms differ by 0.05 e or more.", "A Bader charge is not an oxidation state: in a salt it's usually smaller, and in an alloy it also counts how the atoms share the space.", "Our own script averages the atoms' charges, and gives any maximum of the density on a bond between two like atoms of a non-metal or metalloid to those atoms.", "Electrons between the atoms, as in an electride, count as an atom's unless the density has a maximum there.", "The values leave out spin–orbit coupling."], "values": {"mean_charges_e": {"Ir": -3.05, "Pd": -1.61, "Al": 1.97}, "charges_of_unlike_sites_e": {"Al1": 1.93, "Al2": 1.99}, "mean_basin_volumes_Å3": {"Ir": 27.6, "Pd": 21.1, "Al": 5.9}}, "structure": {"cell": {"a": 6.913, "c": 8.293}, "sites": [["Ir", "3a", 0, 0, 0], ["Pd", "9b", 0.031, 0.7704, 0.471], ["Al", "3a", 0, 0, 0.6999], ["Al", "9b", 0.1062, 0.3939, 0.8993]], "relaxed_in": "r²SCAN", "starting_structure": "a calculated one from the Open Quantum Materials Database"}, "ground_state": {"method": "r²SCAN", "program": "our DFT code", "energy_above_hull_meV_per_atom": 40, "magnetic_order": "none"}, "run_times": {"this_property": ["Our DFT code, r²SCAN single point with Bader charges (8 atoms, 864 k-points): 61 s on 4 vCPUs (Intel Xeon)."]}}